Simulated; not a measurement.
{"formula": "TlMnScSe3", "space_group": "Cmcm", "property": "effective masses", "method": {"name": "r²SCAN+rVV10 without spin–orbit coupling or phonons, as the bare bands' conductivity masses, averaged over each edge's carriers at 300 K", "program": "The DFT code and BoltzTraP2 26.3.1", "known_error": "We have no test on magnets, whose masses depend strongly on the functional."}, "notes": ["A carrier's mass is the harmonic mean over directions.", "The distance to the next band is the least at one k-point, among the states within 0.1 eV of the edge.", "The masses are averaged over magnetic domains.", "Spin–orbit coupling on its heavy atoms can change the masses markedly.", "The moments are held in their order, which a real crystal may have lost at 300 K. Another order, even of nearly the same energy, can halve or double a heavy mass.", "The remaining notes are on the crystal's structure and ground state.", "Without a U, the gap in r²SCAN+rVV10 of a compound with moments on an open d shell can be several times too narrow.", "r²SCAN+rVV10 can choose the wrong magnetic order, or give one to a crystal that really has none."], "structure": {"cell": {"a": 3.945, "b": 14.312, "c": 10.529}, "sites": [["Tl", "4c", 0, 0.2554, 0.25], ["Mn", "4c", 0, 0.5472, 0.25], ["Sc", "4a", 0, 0, 0], ["Se", "4c", 0, 0.9397, 0.25], ["Se", "8f", 0, 0.3718, 0.5446]], "relaxed_in": "r²SCAN+rVV10", "starting_structure": "a calculated one from the Alexandria database"}, "values": {"electron_mass_mₑ": 2.2, "electron_masses_by_direction_mₑ": {"along c": 1.3, "along a": 2.2, "along b": 5.1}, "electron_density_of_states_mass_mₑ": 6.0, "effective_density_of_conduction_states_at_300_K_per_cm3": 3.7e+20, "distance_to_the_next_conduction_band_of_its_spin_eV": 0.0, "hole_mass_mₑ": 1.0, "hole_masses_by_direction_mₑ": {"along b": 0.74, "along a": 1.1, "along c": 1.5}, "hole_density_of_states_mass_mₑ": 2.5, "effective_density_of_valence_states_at_300_K_per_cm3": 9.7e+19, "distance_to_the_next_valence_band_of_its_spin_eV": 0.08}, "ground_state": {"method": "r²SCAN+rVV10", "program": "dft", "energy_above_hull_meV_per_atom": 30, "magnetic_order": "antiferromagnetic"}, "notes_on_the_results": {"notes": ["The magnetic cell is twice as large as the crystal's primitive cell. That folds the bands, so the next band can be the same one, brought from another wavevector."]}, "run_times": {"this_property": ["r²SCAN+rVV10 single point with band energies, 7 runs (24 atoms, 72 k-points, spin-polarised): from 49 s (bands at 1 k-point) to 3.9 min (bands at 320 k-points) on 16 vCPUs (Intel Xeon), summing to 20 min.", "BoltzTraP2, band interpolation and Boltzmann transport (24 atoms, 22 bands, 774 irreducible k-points): 28 s on 4 vCPUs (AMD EPYC).", "Together these used 5.2 vCPU-hours."]}}